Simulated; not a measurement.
{"step": "Ru(CH2CHCCH2)* → Ru* + CH2CHCCH2*", "face": "Ru(10-15)", "about": "Part of a network of reactions for the thermal atomic layer deposition of Ru on itself. The slab was cut from the crystal at rev-vdW-DF2's lattice (a = 2.711, c = 4.276 Å), and is 7.2 Å thick, with its lowest 50% of atoms held. It has narrow (0001) terraces, between steps of both close-packed sorts. In rev-vdW-DF2's tests of this slab with Cl, CO and an adatom, a finer k-mesh than the energies' moved an energy of adsorption by up to 0.01 eV (0.6%), a wider cell (where the site was the same) by 0.01 eV (0.6%), and more held layers by 0.13 eV (7.0%), where the percentages are of those energies' mean size.", "method": "Plane-wave PAW DFT in our DFT code. rev-vdW-DF2 made the structures and vibrations, from starts that learned potentials proposed, and r²SCAN+rVV10, optB88-vdW and RPBE are single points on those structures. optB88-vdW is close kin to rev-vdW-DF2, so their agreement shows little, and RPBE has no dispersion, so it binds large fragments too weakly. A star marks what is adsorbed. Each fragment is alone in its cell on a clean face, where a film that grows is crowded and rough. Energies are electronic, with no zero-point energy unless they say so. The slab is Ru80, with its lowest 40 atoms held, in a cell of 1.35 nm² by 25 Å, with a dipole correction. Its k-mesh is 2×2 shifted for structures and 3×3 for energies, which are extrapolated from a Gaussian smearing of 0.2 eV. Each energy had a search for lower electronic states. rev-vdW-DF2's also tested for a magnet, and the other methods have spin only where it found one. Wavenumbers are with the slab held still, so by the reduced mass the stretch of a bond to one of its atoms is too low, by up to about half where that atom is much the lighter. Reactants and products are each at their lowest found, and apart, from runs that aren't among those timed here. Atoms count as bonded within 1.22 times the sum of their covalent radii plus 0.1 Å, and hollows of different stacking aren't told apart.", "search": "The learned potential PET-MAD began 32 scans, and refined the lowest, which it also tried at 24 other places. Another learned potential climbed from 32 copies of the lowest tops. DFT tried 3 of the lowest paths, and a lower one may exist. Moves between sites and conformers are taken to be faster than the step. One calculator jumped between all these structures, which is the likely cause of any warning on its trajectory's energy.", "known_errors": ["Against 15 barriers of small molecules on Ru, Rh, Ir and NiAl, derived from measurements (three are those of functionals that match molecular beams, one of them RPBE), the mean absolute error was 0.41 eV (46% of the mean size) in rev-vdW-DF2, 0.50 (55%) in r²SCAN+rVV10, 0.35 (39%) in optB88-vdW and 0.16 (18%) in RPBE. On average rev-vdW-DF2 put the 7 from the gas 0.56 eV (77%) too low, the 5 splittings on the surface 0.29 eV (31%) too low and the 3 recombinations 0.28 eV (22%) too high. In rev-vdW-DF2, 29 differences between them of over 0.2 eV (0.87 on average) were 58% off, and 86% had the right sign. So rev-vdW-DF2 missed our pass mark (0.2 eV and 25%, with differences under 50% off and 85% right in sign). RPBE met it. Trends between faces are barely tested. No measured case had a halogen, a precursor or a large ligand, or was on Mo or a silicide.", "In all 26 whole reactions that were checked against tabulated enthalpies (of metal halides, carbonyls and RuO₄), all four methods put the way from the gaseous precursor to the film too far uphill, by a mean 1.6 to 1.9 eV a molecule (47% to 57% of the mean size). Their spread doesn't show this error, and how it's shared among the steps is unknown.", "A random 162 steps were searched again on PET-MAD alone, about three times as hard and from another seed. In rev-vdW-DF2 its top was over 0.1 eV lower (about 14% of a typical barrier) in 24, and that much higher in 11. Only 10 of the lower ones were converged saddles that lead to the products, and those were at most 0.5 eV lower.", "As a test of the program alone, VASP made r²SCAN+rVV10 single points on the same structures for 1099 steps of smaller fragments without spin. Its barriers differed from our DFT code's by a mean 0.004 eV (0.6% of their mean size), and by at most 0.03."], "outcome": "The top is a saddle that was converged on DFT's forces, with a negative curvature along its mode. DFT relaxations from its two sides gave the structures before and after it. Those could stop at 0.05 eV/Å, so either may be a shelf and no true minimum.", "top_above_the_reactants_eV": {"rev-vdW-DF2": 0.9, "r²SCAN+rVV10": 0.97, "optB88-vdW": 0.93, "RPBE": 0.93, "range": "0.07 eV, 8% of their mean size (0.07 eV without RPBE)"}, "reaction_energy_eV": {"rev-vdW-DF2": -0.01, "r²SCAN+rVV10": -0.01, "optB88-vdW": 0.07, "RPBE": 0.09, "range": "0.10 eV, of values near zero (0.08 eV without RPBE)", "signs": "too near zero to tell"}, "rates": {"about": "By transition-state theory, at kT/h over the highest in free energy of the top and the two sides, with no tunnelling, diffusion or count of equivalent paths. Where two fragments meet, a constant is per site, and is to be multiplied by both coverages. The adsorbate's atoms vibrate harmonically on a rigid slab, with imaginary modes and those under 50 cm⁻¹ raised to that, which understates the entropy of what is loosely bound.", "°C": [200, 300, 400], "forward": {"rev-vdW-DF2_zero_point_change_to_the_top_eV": -0.04, "rev-vdW-DF2_prefactor_over_the_top_at_300_°C_per_s": "9.9e+12", "log10_rate_constant_per_s": {"rev-vdW-DF2": [3.8, 5.4, 6.6], "r²SCAN+rVV10": [3.0, 4.8, 6.1], "optB88-vdW": [3.5, 5.2, 6.4], "RPBE": [3.5, 5.2, 6.4], "range": [0.8, 0.6, 0.5], "range_without_RPBE": [0.8, 0.6, 0.5]}}, "backward": {"rev-vdW-DF2_zero_point_change_to_the_top_eV": -0.02, "rev-vdW-DF2_prefactor_over_the_top_at_300_°C_per_s": "1.3e+13", "log10_rate_constant_per_s": {"rev-vdW-DF2": [3.5, 5.3, 6.5], "r²SCAN+rVV10": [2.8, 4.7, 6.0], "optB88-vdW": [4.0, 5.7, 6.8], "RPBE": [4.3, 5.9, 7.0], "range": [1.5, 1.2, 1.0], "range_without_RPBE": [1.2, 1.0, 0.8]}}}, "in_rev-vdW-DF2": {"apart": {"Ru(CH2CHCCH2)*": "Ru to 5 Ru; C to 1 Ru (×2); C to 3 Ru", "Ru*": "Ru to 5 Ru", "CH2CHCCH2*": "C to 1 Ru (×2); C to 3 Ru; C to 2 Ru; H to 1 Ru"}, "along_the_path": {"before": {"eV_against_the_top_on_the_structures_mesh": -0.43, "parting_Ru1–C8_Å": 2.12, "bonded": "Ru to 5 Ru; C to 2 Ru (×2); C to 1 Ru"}, "top": {"eV_against_the_top_on_the_structures_mesh": 0.0, "parting_Ru1–C8_Å": 2.39, "bonded": "Ru to 5 Ru; C to 1 Ru (×3); C to 3 Ru"}, "after": {"eV_against_the_top_on_the_structures_mesh": -0.46, "parting_Ru1–C8_Å": 2.98, "bonded": "Ru to 5 Ru; C to 1 Ru (×3); C to 2 Ru"}}, "at_the_top": {"bonds_to_the_slab_Å": {"Ru1–Ru(s)": [2.47, 2.5, 2.53, 2.66, 2.68], "C2–Ru(s)": [2.23], "C5–Ru(s)": [2.1, 2.18, 2.46], "C6–Ru(s)": [2.16], "C8–Ru(s)": [2.25]}, "own_bonds_Å": {"C2–C5": 1.43, "C5–C6": 1.44, "Ru1–C8": 2.39, "C6–C8": 1.44}, "bader_charge_e": -0.53, "bader_charges_e": {"Ru1": 0.04, "C2": -0.14, "C5": -0.36, "C6": -0.08, "C8": -0.21}, "work_function_eV": {"clean": 4.87, "with_it": 4.39}, "d_band_centre_of_the_bonded_atoms_when_clean_eV": -1.44, "largest_move_of_a_slab_atom_Å": 0.12, "wavenumbers_cm-1": "116i 116 122 130 150 172 184 294 305 407 452 498 605 684 790 843 876 901 970 1041 1144 1252 1357 1377 1400 2846 2855 2994 3024 3038", "structure_Å": "Ru1 0.00 0.00 0.53; C2 4.19 -3.67 1.56; H3 4.00 -4.10 2.56; H4 5.21 -3.88 1.20; C5 3.48 -2.48 1.24; C6 2.81 -1.49 2.03; H7 3.40 -0.79 2.64; C8 1.37 -1.35 1.96; H9 0.77 -2.27 1.91; H10 0.95 -0.55 2.60; Ru(s) -0.13 1.39 -1.50; Ru(s) 0.18 -1.46 -1.49; Ru(s) -2.21 -0.28 -0.66; Ru(s) 2.06 1.54 -0.13; Ru(s) 2.37 -1.12 -0.05; Ru(s) 2.71 -3.92 -0.08; Ru(s) 4.72 -2.24 -0.88"}}, "run_times": ["a search for a fragment's poses with the learned potential PET-MAD (90 atoms): 1,396 s on 16 vCPUs (Intel Xeon).", "a search for a step's saddles with the learned potential PET-MAD (90 atoms): 2,472 s on 16 vCPUs (Intel Xeon).", "rev-vdW-DF2 search for a saddle and its ends in our DFT code, with the learned potential PET-MAD choosing the steps (90 atoms): 7,865 s on 16 vCPUs (Intel Xeon).", "rev-vdW-DF2 relaxation of a slab in our DFT code (80 atoms): 45 s on 16 vCPUs (AMD EPYC).", "rev-vdW-DF2 single point on a slab in our DFT code, with a search for lower electronic states, 3 runs (80 to 90 atoms): 31 to 570 s each on 16 vCPUs (AMD EPYC, Intel Xeon).", "r²SCAN+rVV10 single point on a slab in our DFT code, with a search for lower electronic states, 2 runs (80 to 90 atoms): 170 to 225 s each on 16 vCPUs (AMD EPYC).", "optB88-vdW single point on a slab in our DFT code, with a search for lower electronic states, 2 runs (80 to 90 atoms): 45 to 141 s each on 16 vCPUs (AMD EPYC, Intel Xeon).", "RPBE single point on a slab in our DFT code, with a search for lower electronic states, 2 runs (80 to 90 atoms): 39 to 50 s each on 16 vCPUs (AMD EPYC).", "searches for saddles and their ends with a learned potential, and not DFT (90 atoms): 51 s on one shared H100.", "rev-vdW-DF2 force constants of an adsorbate by finite differences in our DFT code, 2 runs (90 atoms): 674 to 2,059 s each on 16 vCPUs (AMD EPYC, Intel Xeon)."]}